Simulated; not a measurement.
{"formula": "Ti2CrAg", "space_group": "P4/mmm", "property": "magnetic ordering temperature, exchange couplings and magnons", "method": {"name": "r²SCAN linear response, with a classical Monte Carlo", "program": "The DFT code and UppASD 6.0.2"}, "notes": ["The spins are turned slightly, with all the electrons free to relax, and the energy is mapped on E = −Σ J e·e over pairs of unit vectors, so a positive J favours parallel spins.", "The Curie–Weiss temperature is much rougher than an ordering temperature, and can have the wrong sign where couplings compete.", "A coupling's neighbours are the number of such pairs that an atom of its first site has, on average.", "The remaining notes are on the crystal's structure and ground state.", "r²SCAN puts the magnetic metals Cr, Fe and Co too low in energy beside many of their compounds, so one that has been made can seem unstable, most of all where that element is among its competing phases.", "r²SCAN can give a metal moments that are too large, or that the real one lacks, and can choose the wrong order."], "caution": "Some of these results are doubtful; see the notes after them.", "values": {"curie_temperature_K": 1020, "mean_field_temperature_K": 1490, "curie_weiss_temperature_K": 1490, "model_keeps_the_order": true, "magnon_bandwidth_meV": 526, "mean_spins_by_hirshfeld_partitioning_μB": {"Cr": 2.28}, "chief_couplings": [{"pair": "Cr–Cr", "distance_Å": 2.95, "neighbours": 4, "J_meV": 70.2}, {"pair": "Cr–Cr", "distance_Å": 4.17, "neighbours": 4, "J_meV": 17.6}, {"pair": "Cr–Cr", "distance_Å": 5.9, "neighbours": 4, "J_meV": 2.4}, {"pair": "Cr–Cr", "distance_Å": 7.4, "neighbours": 2, "J_meV": 4.3}, {"pair": "Cr–Cr", "distance_Å": 7.97, "neighbours": 8, "J_meV": 1.4}]}, "structure": {"cell": {"a": 2.949, "c": 7.401}, "sites": [["Ti", "2g", 0, 0, 0.2239], ["Cr", "1c", 0.5, 0.5, 0], ["Ag", "1d", 0.5, 0.5, 0.5]], "relaxed_in": "r²SCAN", "starting_structure": "a calculated one from the Alexandria database"}, "ground_state": {"method": "r²SCAN", "program": "dft", "energy_above_hull_meV_per_atom": 76, "magnetic_order": "ferrimagnetic"}, "notes_on_the_results": {"notes": ["In this calculation it is a metal. The moment on Ti (0.62 μB) counts as induced, and not as a spin. Induced moments are by Hirshfeld's partitioning. The spins of Cr are given the atoms' own moments, by Hirshfeld's partitioning, since the DFT code's figure for the moment that turns with each is much smaller, or of the other sign. The magnons depend on that choice, and are rough.", "All of one atom's couplings add up to: Cr +386 meV. The model fades them out between 12 and 24 Å, and each sum is of the faded ones, though the chief couplings are given whole.", "In the model this order is stable against every small turn, so no spiral, canting or other order lies lower.", "The magnons are from linear spin-wave theory without anisotropy, and the stiffness D of ħω = Dq² is 1890 meV Å², the geometric mean of three principal values that run from 1400 to 2200. That is an exchange stiffness A of 11 pJ/m. The stiffness is for the crystal's own net moment, which is 0.43 times the sum of the model's spins. With the two so far apart, neither stiffness is given as a value. The higher magnons would be broadened by the electrons' spin flips.", "The response is on a k-mesh of 2,023 points, with a smearing of 0.1 eV.", "A metal's distant couplings converge slowly. In our test on 142 metals of up to 16 atoms, by the force theorem, a k-mesh 1.5 times as fine, with the couplings faded out by 36 Å, changed the mean-field temperature by a median 1%. It changed those stiffnesses and magnon speeds that we would give as values by a median 3%, and one in ten by over 14%, and it reversed the order's stability against small turns in 9 of the metals."]}, "run_times": {"this_property": ["r²SCAN single point (4 atoms, 256 k-points, spin-polarised, light settings): 6 s on 4 vCPUs (Intel Xeon).", "r²SCAN single point with exchange couplings (4 atoms, 2,023 k-points, spin-polarised): 9.0 min on 4 vCPUs (Intel Xeon).", "UppASD, classical Heisenberg Monte Carlo temperature scan with the model's ground state and spin waves (1 spin and 457 couplings per cell, supercells of some thousands of spins): 6.5 min on 2 vCPUs (AMD EPYC).", "Together these used 49 vCPU-minutes."]}}